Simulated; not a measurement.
{"formula": "Co5Pt7", "space_group": "Cm", "property": "orbital make-up of the electronic states", "method": {"name": "r²SCAN, with Löwdin's projections of the states", "program": "our DFT code", "known_error": "In our tests on 61 crystals, our DFT code and VASP agreed within 0.05 eV on a centre and 1 point on a share nine times in ten, but another choice of orbitals often changes a share by 10 to 60% of itself, and typically moves a centre by 0.1 eV, or by 0.3 for an early metal's d and 0.7 for a metal's p."}, "notes": ["Our DFT code projects the states on free atoms' orbitals, made orthogonal by Löwdin's method, and our own script averages over energy, so counts and shares are approximate.", "A shell's centre is the mean energy of the middle 80% of its filled states, over all its element's atoms, and its marks are the means around their 10% and 90% points. Its count includes its share of the bonds, so a formally empty shell has one too.", "Energies are from the Fermi level, and states are counted down to −12 eV. A shell may have gaps between its marks, so its centre is a mean and needn't be a level. Weight in a distant band can pull a mark far out, and the centre too.", "Densities of states are of both spins, and are converged to about 5%, except beside narrow peaks and in dips. Those at the Fermi level are averaged over about 0.1 eV, so beside a steep edge they take in its tail.", "The rest of the states lies in shells that aren't named, such as most elements' outer s, or in no orbital, as between the atoms. Most metals' empty p shells aren't projected on, so their neighbours' counts and shares take in part of that weight.", "These states are calculated without spin–orbit coupling, which would split Pt 5d.", "The remaining notes are on the crystal's structure and ground state.", "r²SCAN puts the magnetic metals Cr, Fe and Co too low in energy beside many of their compounds, so one that has been made can seem unstable, most of all where that element is among its competing phases.", "r²SCAN can give a metal moments that are too large, or that the real one lacks, and can choose the wrong order."], "values": {"filled_shells": {"Co 3d": {"electrons_per_atom": 7.6, "centre_eV": -2.85, "lower_mark_eV": -5.2, "upper_mark_eV": -0.7}, "Pt 5d": {"electrons_per_atom": 9.0, "centre_eV": -3.63, "lower_mark_eV": -6.2, "upper_mark_eV": -1.0}}, "states_at_the_fermi_level_per_eV_per_atom": 0.61, "mean_states_per_eV_per_atom_in_ranges_from_the_fermi_level": {"−1.5 to 0 eV": 1.2, "−0.3 to 0 eV": 0.74, "0 to 0.3 eV": 0.6, "0 to 1.5 eV": 0.87}, "shares_at_the_fermi_level_percent": {"Co 3d": 44, "Pt 5d": 42, "the rest": 14}, "states_at_the_fermi_level_per_eV_per_atom_of_its_element": {"Co 3d": 0.65, "Pt 5d": 0.44}}, "structure": {"cell": {"a": 11.295, "b": 3.819, "c": 8.528, "beta": 116.19}, "sites": [["Co", "2a", 0, 0, 0], ["Co", "2a", 0.0718, 0, 0.7607], ["Co", "2a", 0.1746, 0, 0.5193], ["Co", "2a", 0.4141, 0, 0.7548], ["Co", "2a", 0.8354, 0, 0.517], ["Pt", "2a", 0.2523, 0, 0.2719], ["Pt", "2a", 0.3373, 0, 0.0049], ["Pt", "2a", 0.504, 0, 0.5255], ["Pt", "2a", 0.5885, 0, 0.2692], ["Pt", "2a", 0.6544, 0, -0.004], ["Pt", "2a", 0.7564, 0, 0.7538], ["Pt", "2a", 0.9193, 0, 0.2638]], "relaxed_in": "r²SCAN", "starting_structure": "a calculated one from the Alexandria database"}, "ground_state": {"method": "r²SCAN", "program": "our DFT code", "energy_above_hull_meV_per_atom": 44, "magnetic_order": "ferromagnetic"}, "notes_on_the_results": {"notes": ["Within 1.5 eV of the Fermi level the density of states, per eV and atom and averaged over about 0.1 eV, is highest (1.56) at the lower end of that range. Within 1.5 eV of the Fermi level it is lowest (0.37) at the upper end of that range."]}, "run_times": {"this_property": ["Our DFT code, r²SCAN single point with density of states, with its SCF unconverged (12 atoms, 10×10×10 k-mesh, 19×19×19 k-mesh for the density of states, spin-polarised): 12 min on 16 vCPUs (AMD EPYC).", "Our DFT code, r²SCAN single point with density of states (12 atoms, 10×10×10 k-mesh, 19×19×19 k-mesh for the density of states, spin-polarised): 28 min on 32 vCPUs (Intel Xeon).", "Together these used 18 vCPU-hours."]}}